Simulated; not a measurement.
{"series": "Hf0.5Zr0.5O2 with n Ge on cation sites, in a cell of 32 formula units, as a (111) film at 0% strain", "what_changes": "the number n", "about": "These values are gathered from the members' own records, and the series may have further members that aren't given here. A pair of members is compared in the methods that have both. The methods disagree on it if two put it in opposite orders, each by more than any stated margin, and it's otherwise too close to tell if one is within that margin. Signs are counted likewise. A percentage is null where the mean size is within the margin. Agreement between methods doesn't show that they're right.", "quantities": [{"quantity": "the monoclinic (P2₁/c) phase's energy over that of the polar phase in the film's named orientation, in meV per formula unit", "methods_and_checks": ["DFT, from structures that the learned potential PET-MAD proposed. Each semilocal functional has its own relaxations, and any other method is a single point on those of r²SCAN+rVV10. A film is a bulk cell, strained from its own composition's stress-free polar phase. This phase takes its lowest orientation on that plane in r²SCAN+rVV10, while the polar one that it's set against isn't turned. The other methods mostly keep that orientation, which needn't be their lowest. The nearest checks against measurements follow, for r²SCAN+rVV10. The tetragonal phase's energy over the monoclinic's at 0 K, against the heats of that change in hot HfO2 and ZrO2: 28% too high on 2 values (mark 30%); the change is 98% off. This missed our marks. Whether the dopants with which one lab found a high remanent polarisation (Y, La, Sr, Ba, Nd, Sm and Er) favour polar over monoclinic HfO2, at 6.25%, more than those with a low one (Al, Ga, In, Mg, Co and Ni): 42 of 42 pairs go the right way. This met our marks. The order within either group wasn't tested. Which way HfO2's phases move with more Y, Sr, Ba, Mg or Ce, against experiment: 5 of 6 go the right way. This met our marks. The wrong one is Mg's."], "members": [{"member": "n = 0 (Hf16Zr16O64)", "note": "Its own record lists a doubt. The cell that is listed as the monoclinic phase is strongly distorted, and lies 31% of the way to the tetragonal phase.", "r²SCAN": 26.6, "PBEsol": 36.9, "LDA": 59.2, "HSE06": 13.2}, {"member": "n = 2 (Hf15Zr15Ge2O64)", "note": "Its own record lists a doubt. The cell that is listed as the monoclinic phase is strongly distorted, and lies 29% of the way to the polar phase.", "r²SCAN": 3.3, "PBEsol": 10.6, "LDA": 28.6, "HSE06": -10.4}]}, {"quantity": "the tetragonal (P4₂/nmc) phase's energy over that of the polar phase in the film's named orientation, in meV per formula unit", "methods_and_checks": ["DFT, from structures that the learned potential PET-MAD proposed. Each semilocal functional has its own relaxations, and any other method is a single point on those of r²SCAN+rVV10. A film is a bulk cell, strained from its own composition's stress-free polar phase. This phase takes its lowest orientation on that plane in r²SCAN+rVV10, while the polar one that it's set against isn't turned. The other methods mostly keep that orientation, which needn't be their lowest. The nearest checks against measurements follow, for r²SCAN+rVV10. The tetragonal phase's energy over the monoclinic's at 0 K, against the heats of that change in hot HfO2 and ZrO2: 28% too high on 2 values (mark 30%); the change is 98% off. This missed our marks. Whether the dopants with which one lab found a high remanent polarisation (Y, La, Sr, Ba, Nd, Sm and Er) favour polar over monoclinic HfO2, at 6.25%, more than those with a low one (Al, Ga, In, Mg, Co and Ni): 42 of 42 pairs go the right way. This met our marks. The order within either group wasn't tested. Which way HfO2's phases move with more Y, Sr, Ba, Mg or Ce, against experiment: 5 of 6 go the right way. This met our marks. The wrong one is Mg's."], "members": [{"member": "n = 0 (Hf16Zr16O64)", "r²SCAN+rVV10": 54.5, "r²SCAN": 56.8, "PBEsol": 51.3, "LDA": 40.9, "HSE06": 54.7}, {"member": "n = 2 (Hf15Zr15Ge2O64)", "note": "Its own record lists a doubt. Of the Hf and Zr that could have eight bonds in the tetragonal cell, fewer keep them in r²SCAN (60%) than in r²SCAN+rVV10 (100%). So that cell has distorted there, and part of the difference between the functionals is one of structure.", "PBEsol": 7.6, "LDA": -2.9, "HSE06": 4.9}]}, {"quantity": "the best-oriented polar phase's energy over that of the polar phase in the film's named orientation, in meV per formula unit", "methods_and_checks": ["DFT, from structures that the learned potential PET-MAD proposed. Each semilocal functional has its own relaxations, and any other method is a single point on those of r²SCAN+rVV10. A film is a bulk cell, strained from its own composition's stress-free polar phase. This phase takes its lowest orientation on that plane in r²SCAN+rVV10, while the polar one that it's set against isn't turned. The other methods mostly keep that orientation, which needn't be their lowest. The nearest checks against measurements follow, for r²SCAN+rVV10. The tetragonal phase's energy over the monoclinic's at 0 K, against the heats of that change in hot HfO2 and ZrO2: 28% too high on 2 values (mark 30%); the change is 98% off. This missed our marks. Whether the dopants with which one lab found a high remanent polarisation (Y, La, Sr, Ba, Nd, Sm and Er) favour polar over monoclinic HfO2, at 6.25%, more than those with a low one (Al, Ga, In, Mg, Co and Ni): 42 of 42 pairs go the right way. This met our marks. The order within either group wasn't tested. Which way HfO2's phases move with more Y, Sr, Ba, Mg or Ce, against experiment: 5 of 6 go the right way. This met our marks. The wrong one is Mg's."], "members": [{"member": "n = 0 (Hf16Zr16O64)", "r²SCAN+rVV10": 0.0, "r²SCAN": 0.0, "PBEsol": 0.0, "LDA": 0.0, "HSE06": 0.0}, {"member": "n = 2 (Hf15Zr15Ge2O64)", "r²SCAN+rVV10": 0.0, "r²SCAN": 0.0, "PBEsol": 0.0, "LDA": 0.0, "HSE06": 0.0}], "agreement": {"margin": 2.0, "all methods": {"on_each_member's_sign": {"agree": 0, "disagree": 0, "too_close_to_tell": 2}, "on_each_pair's_order": {"agree": 0, "disagree": 0, "too_close_to_tell": 1}}, "r²SCAN against r²SCAN+rVV10": {"on_each_member's_sign": {"agree": 0, "disagree": 0, "too_close_to_tell": 2}, "on_each_pair's_order": {"agree": 0, "disagree": 0, "too_close_to_tell": 1}, "mean_difference": 0.0, "mean_absolute_difference_as_percent_of_the_mean_size": null, "mean_absolute_difference_in_changes_between_members_as_percent_of_their_mean_size": null}, "PBEsol against r²SCAN+rVV10": {"on_each_member's_sign": {"agree": 0, "disagree": 0, "too_close_to_tell": 2}, "on_each_pair's_order": {"agree": 0, "disagree": 0, "too_close_to_tell": 1}, "mean_difference": 0.0, "mean_absolute_difference_as_percent_of_the_mean_size": null, "mean_absolute_difference_in_changes_between_members_as_percent_of_their_mean_size": null}, "LDA against r²SCAN+rVV10": {"on_each_member's_sign": {"agree": 0, "disagree": 0, "too_close_to_tell": 2}, "on_each_pair's_order": {"agree": 0, "disagree": 0, "too_close_to_tell": 1}, "mean_difference": 0.0, "mean_absolute_difference_as_percent_of_the_mean_size": null, "mean_absolute_difference_in_changes_between_members_as_percent_of_their_mean_size": null}, "HSE06 against r²SCAN+rVV10": {"on_each_member's_sign": {"agree": 0, "disagree": 0, "too_close_to_tell": 2}, "on_each_pair's_order": {"agree": 0, "disagree": 0, "too_close_to_tell": 1}, "mean_difference": 0.0, "mean_absolute_difference_as_percent_of_the_mean_size": null, "mean_absolute_difference_in_changes_between_members_as_percent_of_their_mean_size": null}}}, {"quantity": "the polar phase's gap, in eV", "methods_and_checks": ["DFT, from structures that the learned potential PET-MAD proposed. Each semilocal functional has its own relaxations, and any other method is a single point on those of r²SCAN+rVV10. A film is a bulk cell, strained from its own composition's stress-free polar phase. The gap counts a defect's level. The nearest checks against measurements follow. The HSE06 gap, against a film of Hf0.5Zr0.5O2: 6% too high on 1 value (mark 10%). This met our marks."], "members": [{"member": "n = 0 (Hf16Zr16O64)", "r²SCAN+rVV10": 4.58, "r²SCAN": 4.58, "PBEsol": 4.03, "LDA": 4.06, "HSE06": 5.72}, {"member": "n = 2 (Hf15Zr15Ge2O64)", "r²SCAN+rVV10": 4.41, "r²SCAN": 4.45, "PBEsol": 3.75, "LDA": 3.75, "HSE06": 5.56}], "agreement": {"margin": 0.03, "all methods": {"on_each_member's_sign": {"agree": 2, "disagree": 0}, "on_each_pair's_order": {"agree": 1, "disagree": 0}}, "r²SCAN against r²SCAN+rVV10": {"on_each_member's_sign": {"agree": 2, "disagree": 0}, "on_each_pair's_order": {"agree": 1, "disagree": 0}, "mean_difference": 0.02, "mean_absolute_difference_as_percent_of_the_mean_size": 0.4, "mean_absolute_difference_in_changes_between_members_as_percent_of_their_mean_size": 23.5}, "PBEsol against r²SCAN+rVV10": {"on_each_member's_sign": {"agree": 2, "disagree": 0}, "on_each_pair's_order": {"agree": 1, "disagree": 0}, "mean_difference": -0.605, "mean_absolute_difference_as_percent_of_the_mean_size": 13.5, "mean_absolute_difference_in_changes_between_members_as_percent_of_their_mean_size": 64.7}, "LDA against r²SCAN+rVV10": {"on_each_member's_sign": {"agree": 2, "disagree": 0}, "on_each_pair's_order": {"agree": 1, "disagree": 0}, "mean_difference": -0.59, "mean_absolute_difference_as_percent_of_the_mean_size": 13.1, "mean_absolute_difference_in_changes_between_members_as_percent_of_their_mean_size": 82.4}, "HSE06 against r²SCAN+rVV10": {"on_each_member's_sign": {"agree": 2, "disagree": 0}, "on_each_pair's_order": {"agree": 1, "disagree": 0}, "mean_difference": 1.14, "mean_absolute_difference_as_percent_of_the_mean_size": 25.5, "mean_absolute_difference_in_changes_between_members_as_percent_of_their_mean_size": 5.9}}}, {"quantity": "the barrier to uniform reversal by the tetragonal structure, in meV per formula unit", "methods_and_checks": ["DFT, from structures that the learned potential PET-MAD proposed. Each semilocal functional has its own relaxations, and any other method is a single point on those of r²SCAN+rVV10. A film is a bulk cell, strained from its own composition's stress-free polar phase. A barrier is its top over the starting state, so it leaves out the larger climb from any lower structure on the way. Barriers have no measured values. The nearest checks against measurements follow, for r²SCAN+rVV10. The steepest slope of a uniform reversal's energy against its polarisation, on the route where it's least, against the coercive fields along c of (111) HfO2 films with Ce, Y or Zr: 7.7 times as large on 5 values (mark 50%). This missed our marks. Films switch by nuclei and moving walls."], "members": [{"member": "n = 0 (Hf16Zr16O64)", "r²SCAN+rVV10": 62.6, "r²SCAN": 61.4, "PBEsol": 59.5, "LDA": 57.6, "HSE06": 60.0}, {"member": "n = 2 (Hf15Zr15Ge2O64)", "r²SCAN+rVV10": 31.7, "r²SCAN": 29.9, "PBEsol": 32.3, "LDA": 32.5, "HSE06": 26.4}], "agreement": {"margin": 2.0, "all methods": {"on_each_member's_sign": {"agree": 2, "disagree": 0}, "on_each_pair's_order": {"agree": 1, "disagree": 0}}, "r²SCAN against r²SCAN+rVV10": {"on_each_member's_sign": {"agree": 2, "disagree": 0}, "on_each_pair's_order": {"agree": 1, "disagree": 0}, "mean_difference": -1.5, "mean_absolute_difference_as_percent_of_the_mean_size": 3.2, "mean_absolute_difference_in_changes_between_members_as_percent_of_their_mean_size": 1.9}, "PBEsol against r²SCAN+rVV10": {"on_each_member's_sign": {"agree": 2, "disagree": 0}, "on_each_pair's_order": {"agree": 1, "disagree": 0}, "mean_difference": -1.25, "mean_absolute_difference_as_percent_of_the_mean_size": 3.9, "mean_absolute_difference_in_changes_between_members_as_percent_of_their_mean_size": 12.0}, "LDA against r²SCAN+rVV10": {"on_each_member's_sign": {"agree": 2, "disagree": 0}, "on_each_pair's_order": {"agree": 1, "disagree": 0}, "mean_difference": -2.1, "mean_absolute_difference_as_percent_of_the_mean_size": 6.2}, "HSE06 against r²SCAN+rVV10": {"on_each_member's_sign": {"agree": 2, "disagree": 0}, "on_each_pair's_order": {"agree": 1, "disagree": 0}, "mean_difference": -3.95, "mean_absolute_difference_as_percent_of_the_mean_size": 8.4, "mean_absolute_difference_in_changes_between_members_as_percent_of_their_mean_size": 8.7}}}, {"quantity": "the barrier to uniform reversal across the cation planes, in meV per formula unit", "methods_and_checks": ["DFT, from structures that the learned potential PET-MAD proposed. Each semilocal functional has its own relaxations, and any other method is a single point on those of r²SCAN+rVV10. A film is a bulk cell, strained from its own composition's stress-free polar phase. A barrier is its top over the starting state, so it leaves out the larger climb from any lower structure on the way. Barriers have no measured values. The nearest checks against measurements follow, for r²SCAN+rVV10. The steepest slope of a uniform reversal's energy against its polarisation, on the route where it's least, against the coercive fields along c of (111) HfO2 films with Ce, Y or Zr: 7.7 times as large on 5 values (mark 50%). This missed our marks. Films switch by nuclei and moving walls."], "members": [{"member": "n = 0 (Hf16Zr16O64)", "r²SCAN+rVV10": 151.6, "r²SCAN": 164.3, "PBEsol": 155.5, "LDA": 154.0, "HSE06": 182.9}, {"member": "n = 2 (Hf15Zr15Ge2O64)", "r²SCAN+rVV10": 165.0, "r²SCAN": 182.9, "PBEsol": 162.9, "LDA": 156.3, "HSE06": 200.2}], "agreement": {"margin": 2.0, "all methods": {"on_each_member's_sign": {"agree": 2, "disagree": 0}, "on_each_pair's_order": {"agree": 1, "disagree": 0}}, "r²SCAN against r²SCAN+rVV10": {"on_each_member's_sign": {"agree": 2, "disagree": 0}, "on_each_pair's_order": {"agree": 1, "disagree": 0}, "mean_difference": 15.3, "mean_absolute_difference_as_percent_of_the_mean_size": 9.7, "mean_absolute_difference_in_changes_between_members_as_percent_of_their_mean_size": 38.8}, "PBEsol against r²SCAN+rVV10": {"on_each_member's_sign": {"agree": 2, "disagree": 0}, "on_each_pair's_order": {"agree": 1, "disagree": 0}, "mean_difference": 0.9, "mean_absolute_difference_as_percent_of_the_mean_size": 1.9, "mean_absolute_difference_in_changes_between_members_as_percent_of_their_mean_size": 44.8}, "LDA against r²SCAN+rVV10": {"on_each_member's_sign": {"agree": 2, "disagree": 0}, "on_each_pair's_order": {"agree": 1, "disagree": 0}, "mean_difference": -3.15, "mean_absolute_difference_as_percent_of_the_mean_size": 3.5, "mean_absolute_difference_in_changes_between_members_as_percent_of_their_mean_size": 82.8}, "HSE06 against r²SCAN+rVV10": {"on_each_member's_sign": {"agree": 2, "disagree": 0}, "on_each_pair's_order": {"agree": 1, "disagree": 0}, "mean_difference": 33.2, "mean_absolute_difference_as_percent_of_the_mean_size": 21.0, "mean_absolute_difference_in_changes_between_members_as_percent_of_their_mean_size": 29.1}}}, {"quantity": "the barrier on the lowest free path found, in meV per formula unit", "methods_and_checks": ["DFT, from structures that the learned potential PET-MAD proposed. Each semilocal functional has its own relaxations, and any other method is a single point on those of r²SCAN+rVV10. A film is a bulk cell, strained from its own composition's stress-free polar phase. A barrier is its top over the starting state, so it leaves out the larger climb from any lower structure on the way. On a free path the rows of atoms needn't reverse in step, so its barrier depends on the cell's size. The main method is r²SCAN+rVV10. The other methods have only the saddle that is highest in the main one. Barriers have no measured values. The nearest checks against measurements follow, for r²SCAN+rVV10. The steepest slope of a uniform reversal's energy against its polarisation, on the route where it's least, against the coercive fields along c of (111) HfO2 films with Ce, Y or Zr: 7.7 times as large on 5 values (mark 50%). This missed our marks. Films switch by nuclei and moving walls."], "members": [{"member": "n = 0 (Hf16Zr16O64)", "r²SCAN+rVV10": 57.8, "r²SCAN": 62.1, "PBEsol": 57.2, "LDA": 57.0}, {"member": "n = 2 (Hf15Zr15Ge2O64)", "note": "Its own record lists a doubt. The free path's top lies at 0.81 eV a cell in PET-MAD and 0.53 in r²SCAN+rVV10, where an atom has moved 0.67 Å from the path. So the search is a poor guide here, and it wasn't tested that this saddle still joins the two states.", "r²SCAN+rVV10": 16.4, "r²SCAN": 14.9, "PBEsol": 18.5, "LDA": 17.5, "HSE06": 13.2}]}, {"quantity": "the polarisation that reverses by the tetragonal structure, in μC/cm²", "methods_and_checks": ["DFT, from structures that the learned potential PET-MAD proposed. Each semilocal functional has its own relaxations, and any other method is a single point on those of r²SCAN+rVV10. A film is a bulk cell, strained from its own composition's stress-free polar phase. The nearest checks against measurements follow, for r²SCAN+rVV10. The polarisation by the tetragonal route, against spontaneous ones inferred from Y-doped HfO2 films: 12% off on 3 values (mark 20%). This met our marks. That polarisation, against √3 times the remanent one of (111) HfO2 films with Ce, Y or Zr: 2.1 times as large on 5 values (mark 20%); the changes are 46% off; 2 of 2 go the right way. This missed our marks. A remanent value counts only the part of a film that is polar and switches."], "members": [{"member": "n = 0 (Hf16Zr16O64)", "r²SCAN+rVV10": 53.8, "r²SCAN": 52.0, "PBEsol": 54.5, "LDA": 56.6}, {"member": "n = 2 (Hf15Zr15Ge2O64)", "r²SCAN+rVV10": 44.8, "r²SCAN": 41.9, "PBEsol": 46.1, "LDA": 49.2}], "agreement": {"margin": 0.3, "all methods": {"on_each_member's_sign": {"agree": 2, "disagree": 0}, "on_each_pair's_order": {"agree": 1, "disagree": 0}}, "r²SCAN against r²SCAN+rVV10": {"on_each_member's_sign": {"agree": 2, "disagree": 0}, "on_each_pair's_order": {"agree": 1, "disagree": 0}, "mean_difference": -2.35, "mean_absolute_difference_as_percent_of_the_mean_size": 4.8, "mean_absolute_difference_in_changes_between_members_as_percent_of_their_mean_size": 12.2}, "PBEsol against r²SCAN+rVV10": {"on_each_member's_sign": {"agree": 2, "disagree": 0}, "on_each_pair's_order": {"agree": 1, "disagree": 0}, "mean_difference": 1.0, "mean_absolute_difference_as_percent_of_the_mean_size": 2.0, "mean_absolute_difference_in_changes_between_members_as_percent_of_their_mean_size": 6.7}, "LDA against r²SCAN+rVV10": {"on_each_member's_sign": {"agree": 2, "disagree": 0}, "on_each_pair's_order": {"agree": 1, "disagree": 0}, "mean_difference": 3.6, "mean_absolute_difference_as_percent_of_the_mean_size": 7.3, "mean_absolute_difference_in_changes_between_members_as_percent_of_their_mean_size": 17.8}}}, {"quantity": "the polarisation that reverses across the cation planes, in μC/cm²", "methods_and_checks": ["DFT, from structures that the learned potential PET-MAD proposed. Each semilocal functional has its own relaxations, and any other method is a single point on those of r²SCAN+rVV10. A film is a bulk cell, strained from its own composition's stress-free polar phase. The nearest checks against measurements follow, for r²SCAN+rVV10. The polarisation by the tetragonal route, against spontaneous ones inferred from Y-doped HfO2 films: 12% off on 3 values (mark 20%). This met our marks. That polarisation, against √3 times the remanent one of (111) HfO2 films with Ce, Y or Zr: 2.1 times as large on 5 values (mark 20%); the changes are 46% off; 2 of 2 go the right way. This missed our marks. A remanent value counts only the part of a film that is polar and switches."], "members": [{"member": "n = 0 (Hf16Zr16O64)", "r²SCAN+rVV10": 67.3, "r²SCAN": 68.5, "PBEsol": 66.9, "LDA": 66.8}, {"member": "n = 2 (Hf15Zr15Ge2O64)", "r²SCAN+rVV10": 77.1, "r²SCAN": 79.3, "PBEsol": 76.1, "LDA": 75.1}], "agreement": {"margin": 0.3, "all methods": {"on_each_member's_sign": {"agree": 2, "disagree": 0}, "on_each_pair's_order": {"agree": 1, "disagree": 0}}, "r²SCAN against r²SCAN+rVV10": {"on_each_member's_sign": {"agree": 2, "disagree": 0}, "on_each_pair's_order": {"agree": 1, "disagree": 0}, "mean_difference": 1.7, "mean_absolute_difference_as_percent_of_the_mean_size": 2.4, "mean_absolute_difference_in_changes_between_members_as_percent_of_their_mean_size": 10.2}, "PBEsol against r²SCAN+rVV10": {"on_each_member's_sign": {"agree": 2, "disagree": 0}, "on_each_pair's_order": {"agree": 1, "disagree": 0}, "mean_difference": -0.7, "mean_absolute_difference_as_percent_of_the_mean_size": 1.0, "mean_absolute_difference_in_changes_between_members_as_percent_of_their_mean_size": 6.1}, "LDA against r²SCAN+rVV10": {"on_each_member's_sign": {"agree": 2, "disagree": 0}, "on_each_pair's_order": {"agree": 1, "disagree": 0}, "mean_difference": -1.25, "mean_absolute_difference_as_percent_of_the_mean_size": 1.7, "mean_absolute_difference_in_changes_between_members_as_percent_of_their_mean_size": 15.3}}}]}